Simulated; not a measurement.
{"material": "amorphous La₆₄Hf₃₀Zr₆ oxide", "nominal_atomic_percent": {"Hf": 11.19, "La": 23.88, "O": 62.69, "Zr": 2.24}, "how_its_cells_were_made": "The learned potential PET-MAD-S 1.6 cooled 6 melts of about 100 atoms (starting temperature 4200 to 4500 K) at 93 to 99 K/ps, with its pressure corrected to DFT's, to 45% of their starting temperature, and then to 300 K in a few ps. VASP, in r²SCAN+rVV10 without spin, then relaxed each glass's atoms and volume at 0 K. Springs kept the hot anions from pairing. So fast a quench leaves more disorder than a real glass has, and the composition may really crystallise or unmix.", "cell": "Number 6 of 6. One cell's values scatter about the glass's.", "atoms_in_the_cell": {"Hf": 11, "La": 24, "O": 62, "Zr": 2}, "structure": {"method": "A learned potential's quench, last relaxed in r²SCAN+rVV10 by our DFT code.", "cubic_cell_side_angstrom": 11.34, "positions_angstrom": {"Hf": [[1.28, 4.72, 0.32], [0.46, 8.11, 10.52], [9.98, 5.89, 6.11], [4.34, 8.62, 10.51], [1.36, 10.35, 8.51], [5.73, 5.93, 1.59], [4.47, 9.53, 6.82], [2.49, 7.47, 1.55], [4.49, 3.73, 6.69], [10.17, 11.14, 5.63], [9.92, 0.53, 10.48]], "La": [[4.47, 4.02, 10.32], [8.11, 3.55, 0.31], [2.56, 0.05, 0.68], [9.99, 5.91, 2.54], [6.96, 0.41, 1.3], [4.45, 2.64, 2.37], [1.0, 8.29, 5.28], [11.24, 2.18, 2.07], [8.07, 8.43, 4.4], [9.6, 8.87, 8.1], [2.05, 4.73, 3.92], [3.94, 1.01, 8.86], [7.72, 2.46, 8.08], [9.91, 5.32, 9.43], [6.46, 6.51, 8.32], [7.21, 4.05, 4.47], [0.72, 2.77, 8.2], [2.32, 1.07, 5.11], [4.66, 6.71, 4.92], [6.7, 0.49, 5.11], [4.73, 9.64, 3.14], [7.86, 8.17, 0.29], [2.29, 6.25, 8.22], [10.58, 10.18, 2.1]], "O": [[10.91, 9.77, 4.29], [0.58, 6.1, 10.25], [0.98, 6.08, 1.83], [11.09, 10.02, 9.87], [10.12, 0.88, 3.83], [10.21, 7.87, 6.07], [0.71, 2.99, 4.29], [0.86, 8.76, 1.06], [5.98, 7.56, 2.76], [0.07, 5.21, 7.56], [4.73, 8.34, 8.55], [2.79, 7.69, 3.52], [7.58, 4.51, 9.53], [8.86, 11.19, 8.73], [9.19, 3.95, 6.3], [1.01, 8.25, 8.54], [9.47, 3.65, 3.33], [8.73, 1.41, 5.97], [7.04, 1.22, 10.2], [1.35, 0.87, 9.22], [5.32, 2.86, 8.44], [0.05, 1.47, 6.29], [0.14, 5.99, 4.65], [6.67, 2.05, 3.14], [3.68, 2.88, 4.61], [9.89, 2.43, 9.49], [5.96, 5.28, 6.23], [9.28, 8.19, 2.29], [1.98, 3.38, 1.66], [8.73, 10.41, 0.12], [5.87, 3.94, 0.85], [5.31, 4.94, 3.34], [8.81, 6.47, 7.75], [9.83, 7.56, 10.42], [5.65, 7.01, 11.05], [4.64, 0.33, 2.05], [3.87, 1.82, 11.06], [7.83, 5.78, 1.3], [1.71, 0.41, 2.89], [2.63, 7.47, 10.7], [2.99, 10.13, 9.92], [8.61, 6.11, 4.55], [5.91, 9.95, 11.03], [10.7, 4.2, 0.54], [7.52, 8.66, 9.17], [0.1, 10.2, 6.91], [2.91, 2.49, 7.24], [4.44, 10.85, 5.13], [9.13, 1.56, 0.82], [4.37, 5.29, 8.37], [3.65, 9.11, 1.14], [3.13, 8.1, 6.33], [0.14, 0.47, 0.47], [3.63, 5.77, 1.26], [5.89, 8.53, 5.72], [3.09, 5.21, 5.99], [5.77, 10.99, 7.81], [8.5, 10.11, 5.97], [2.87, 10.81, 7.22], [7.06, 10.32, 3.18], [2.1, 4.06, 9.9], [6.15, 2.6, 6.03]], "Zr": [[7.01, 10.64, 9.38], [10.15, 2.66, 5.03]]}}, "density": {"method": "The volume that VASP's r²SCAN+rVV10 gave after the learned potential's quench.", "known_error": "It was 4% from the measured density (root mean square) in 45 oxide glasses and dense films.", "g_per_cm3": 7.37}, "thermal_conductivity": {"method": "Calculated by the harmonic theory of Allen and Feldman, in r²SCAN+rVV10 without spin, by our plane-wave PAW DFT code. That relaxed the cell's atoms again at its volume, to 0.003 eV/Å, and found its force constants by perturbation theory, at 500 eV and Γ. They were interpolated to 4×4×4 wavevectors, with the long-ranged forces of the Born charges. A mode's diffusivity sums its couplings to the others by the heat flux, and we gave that sum's delta function a Gaussian's standard deviation of 0.92 meV, which is four spacings of the lower half of the modes. The modes have Bose–Einstein statistics, and the structure is frozen at every temperature. Anharmonicity, the long free paths of sound waves, any electrons' heat and a film's interfaces are left out.", "known_error": "It usually reads low, and it failed its check on films. For about 55 bulk oxide glasses at room temperature, it gave a median 0.8 of the measured value, and 0.65 to 1.1 for eight in ten. About a quarter of those were measured as diffusivities, which we multiplied by our own heat capacities. For 19 oxide and nitride films the median was 0.8 too, but that range was 0.5 to 1.6, and it predicted the changes between one laboratory's films no better than assuming none. In–Zn and In–Ga–Zn oxides read 0.45 to 0.75, and no oxide of Hf or Zr could be checked. Other temperatures are nearly unchecked, and the cold values can be much lower still, as Si₃N₄'s was at 100 K.", "cautions": ["Some of these results are doubtful; see the notes after them."], "at_300_k_w_per_m_k": 0.826, "along_x_y_and_z_at_300_k_w_per_m_k": [0.825, 0.897, 0.756], "by_temperature_w_per_m_k": {"100 K": 0.456, "150 K": 0.608, "200 K": 0.712, "250 K": 0.78, "300 K": 0.826, "400 K": 0.88, "500 K": 0.908, "600 K": 0.924}, "notes_on_the_results": {"cautions": ["In this cell, some interpolated modes away from Γ are imaginary, and are left out."]}}, "dielectric_response": {"method": "Perturbation theory in r²SCAN+rVV10 by our DFT code, on a shifted 2×2×2 mesh, with the ions' part from the harmonic modes at Γ. One soft mode can dominate that part in a cell.", "known_error": "These weren't themselves checked against measurements. In 356 oxide cells both constants were a median 2% above those of a method in VASP, whose static constant erred by about 25% against measured oxides. That one was 1.6 to 1.8 times too high for five of nine films with much La or Zr, and only 0.4 to 0.6 of the four highest measured constants, those of Nb₂O₅, SrTa₂O₆, LaLuO₃ and a bismuth borate.", "electronic_dielectric_constant": 4.47, "static_dielectric_constant": 30.4, "mean_born_charges_e": {"Hf": 4.94, "La": 4.18, "O": -2.65, "Zr": 4.79}}, "run_times": ["r²SCAN+rVV10 relaxation, perturbation theory with a field and Allen–Feldman sums in our DFT code (99 atoms): 828 s on 16 vCPUs (AMD EPYC)."]}